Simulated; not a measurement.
{"step": "Ru(dmbd)(CO)3* → Ru(CH3C(CH2)C(CH2)CH2)(CO)3* + H*", "covered_by": "CH3*, 10 in the cell, or 6.2 a nm²", "abbreviations": {"dmbd": "2,3-dimethylbutadiene, C6H10"}, "face": "RuAl(100)", "about": "Part of a network of reactions for the thermal atomic layer deposition of RuAl on itself. The slab was cut from the crystal at rev-vdW-DF2's lattice (a = 2.993 Å), and is 8.8 Å thick, with its lowest 57% of atoms held and Al outermost. In rev-vdW-DF2 it had the lowest surface energy of 8 endings of 5 low-index faces that aren't polar, each in its smallest cell, at chemical potentials midway between those of the film's equilibria with its two neighbouring solids. In rev-vdW-DF2's tests of this slab with Cl, CO and an adatom, a finer k-mesh than the energies' moved an energy of adsorption by up to 0.02 eV (0.9%), a wider cell (where the site was the same) by 0.02 eV (0.9%), and more held layers by 0.02 eV (1.2%), where the percentages are of those energies' mean size.", "method": "Plane-wave PAW DFT in our DFT code. rev-vdW-DF2 made the structures and vibrations, from starts that learned potentials proposed, and r²SCAN+rVV10, optB88-vdW and RPBE are single points on those structures. optB88-vdW is close kin to rev-vdW-DF2, so their agreement shows little. RPBE has no dispersion, so it binds large fragments too weakly, to the slab and to each other. A star marks what is adsorbed. Energies are electronic, with no zero-point energy unless they say so. PET-MAD ran with D3 dispersion. The slab is Al72Ru54, with its lowest 72 atoms held, in a cell of 1.61 nm² by 30 Å, with a dipole correction. Its k-mesh is 2×2 shifted for structures and 3×3 for energies, which are extrapolated from a Gaussian smearing of 0.2 eV. Each energy had a search for lower electronic states. rev-vdW-DF2's also tested for a magnet, and the other methods have spin only where it found one. In a bond or a structure the slab's atoms are marked (s) and the layer's (l), and z is from the slab's highest atom under the layer alone. Atoms count as bonded within 1.22 times the sum of their covalent radii plus 0.1 Å, and hollows of different stacking aren't told apart. Wavenumbers are with the slab held still, so by the reduced mass the stretch of a bond to one of its atoms is too low, by up to about half where that atom is much the lighter. The layer is held still too, so the stretch of a heavy atom's bond to one of its light atoms can be several times too low. The layer's copies are spectators, and whatever the equation names is added to them. Every structure has that same count, which stay whole on the slab but are arranged anew, and its energy is taken against the layer alone, as its own search arranged it, which needn't be the lowest way. What is added can squeeze the spectators into the rest of a small cell, which can cost more than on a wide face at this coverage. Only a metal atom that is added, bare or in a complex, may bond to spectators, and not if one of its ligands is their like. Any other bond to one counts as another species, and so as another step. Whether such a layer would form, or last at a process's temperature, isn't tested here. Each reactant and product is at its lowest found, in a cell of its own with the whole layer. But Ru(dmbd)(CO)3* was sought by landing the free molecule, so a lower form may lie behind a barrier. A path may pass through such a form, and the values still count from the given one.", "the_layer_alone_in_rev-vdW-DF2": {"copies_by_their_bonds": {"C to 1 Al": 10}}, "search": "The learned potential PET-MAD began 18 scans and 40 guesses with the bonds half made, tried tops in 208 further arrangements of the spectators, and refined the lowest. DFT tried 3 of its lowest paths, and a lower one may exist. Moves between sites, of the spectators too, are taken to be faster than the step.", "known_errors": ["Against 15 barriers of small molecules on Ru, Rh, Ir and NiAl, derived from measurements (three are those of functionals that match molecular beams, one of them RPBE), the mean absolute error was 0.41 eV (46% of the mean size) in rev-vdW-DF2, 0.50 (55%) in r²SCAN+rVV10, 0.35 (39%) in optB88-vdW and 0.16 (18%) in RPBE. On average rev-vdW-DF2 put the 7 from the gas 0.56 eV (77%) too low, the 5 splittings on the surface 0.29 eV (31%) too low and the 3 recombinations 0.28 eV (22%) too high. In rev-vdW-DF2, 29 differences between them of over 0.2 eV (0.87 on average) were 58% off, and 86% had the right sign. So rev-vdW-DF2 missed our pass mark (0.2 eV and 25%, with differences under 50% off and 85% right in sign). RPBE met it. Trends between faces are barely tested. No measured case had a halogen, a precursor or a large ligand, or was on Mo or a silicide.", "In all 26 whole reactions that were checked against tabulated enthalpies (of metal halides, carbonyls and RuO₄), all four methods put the way from the gaseous precursor to the film too far uphill, by a mean 1.6 to 1.9 eV a molecule (47% to 57% of the mean size). Their spread doesn't show this error, and how it's shared among the steps is unknown.", "That check is of clean faces. Among spectators only two values were checked, water's binding among O on Ru and CO's barrier to burning among O on Rh (with 0.44 of a layer, against the measured 0.5), and the mean absolute error was 0.18 eV (20% of the mean size) in rev-vdW-DF2, 0.33 (37%) in r²SCAN+rVV10, 0.18 (21%) in optB88-vdW and 0.27 (30%) in RPBE. These are too few for a pass.", "A lower arrangement may exist. A fragment that is no step's reactant has seldom had such a start.", "Of 161 random states and tops on covered faces, a search twice as long from another seed found one lower by over 0.1 eV for 29 (18%), by 1.12 eV at most, and only a higher one for 25. It found one for 1 of the 2 that had none.", "In 14 random cases with no spin in the narrower cells, VASP's r²SCAN+rVV10 gave the saddles' heights over their two ends within 0.008 eV of this program's on average (1.0% of their mean size), and 0.04 eV at worst."], "outcome": "The top is a saddle that was converged on DFT's forces, with a negative curvature along its mode. DFT relaxations from its two sides gave the structures before and after it. Those could stop at 0.05 eV/Å, so either may be a shelf and no true minimum.", "top_above_the_reactants_eV": {"covered": {"rev-vdW-DF2": 2.06, "r²SCAN+rVV10": 2.0, "optB88-vdW": 2.13, "RPBE": 4.31, "range": "2.31 eV, 88% of their mean size (0.13 eV without RPBE)"}, "clean": {"rev-vdW-DF2": 0.89, "r²SCAN+rVV10": 0.91, "optB88-vdW": 0.95, "RPBE": 1.11}}, "top_above_the_free_molecule_eV": {"covered": {"rev-vdW-DF2": 1.42, "r²SCAN+rVV10": 1.16, "optB88-vdW": 1.26, "RPBE": 4.83, "range": "3.67 eV, 169% of their mean size (0.26 eV without RPBE)", "signs": "agree"}, "clean": {"rev-vdW-DF2": -0.51, "r²SCAN+rVV10": -0.47, "optB88-vdW": -0.64, "RPBE": 1.25}}, "rise_of_the_top_from_the_clean_face_eV": {"rev-vdW-DF2": 1.92, "r²SCAN+rVV10": 1.63, "optB88-vdW": 1.9, "RPBE": 3.59, "range": "1.96 eV, 87% of their mean size (0.29 eV without RPBE)", "signs": "agree"}, "rates": {"about": "By transition-state theory, at kT/h over the highest in free energy of the top and the two sides, with no tunnelling, diffusion or count of equivalent paths. Where two fragments meet, a constant is per site, and is to be multiplied by both coverages. The adsorbate's atoms vibrate harmonically on a rigid slab, with imaginary modes and those under 50 cm⁻¹ raised to that, which understates the entropy of what is loosely bound. They leave out the layer's own vibrations and the entropy of its arrangements. The products apart have no energy here, so no rise to them is counted.", "°C": [200, 300, 400], "forward": {"rev-vdW-DF2_zero_point_change_to_the_top_eV": -0.17, "rev-vdW-DF2_prefactor_over_the_top_at_300_°C_per_s": "1.1e+10", "log10_rate_constant_per_s": {"rev-vdW-DF2": [-10.1, -6.6, -4.1], "r²SCAN+rVV10": [-9.4, -6.1, -3.7], "optB88-vdW": [-10.8, -7.2, -4.6], "RPBE": [-34.0, -26.3, -20.9], "range": [24.6, 20.2, 17.2], "range_without_RPBE": [1.4, 1.1, 0.9]}}, "from_the_gas": {"about": "Of an ideal gas that is trapped at every collision, and then either leaves or takes this step, on 15 sites a nm². It assumes a free way to where the path begins, which may be a ready hole in the layer, so the real chance may be orders of magnitude lower.", "collisions_per_site_and_s_at_10_Pa": [4900.0, 4500.0, 4100.0], "log10_chance_per_collision_if_the_way_in_is_free": {"rev-vdW-DF2": [-22.2, -19.7, -17.9], "r²SCAN+rVV10": [-19.4, -17.4, -15.9], "optB88-vdW": [-20.5, -18.3, -16.7], "RPBE": [-58.6, -49.7, -43.5], "range": [39.2, 32.3, 27.6], "range_without_RPBE": [2.8, 2.3, 2.0]}}}, "in_rev-vdW-DF2": {"apart": {"Ru(dmbd)(CO)3*": "O to 1 Al"}, "along_the_path": {"before": {"eV_against_the_top_on_the_structures_mesh": -1.02, "parting_C6–H9_Å": 1.11, "bonded": "Ru to 1 Al; C to 1 Al; O to 1 Al (×2)"}, "top": {"eV_against_the_top_on_the_structures_mesh": 0.0, "parting_C6–H9_Å": 1.55, "bonded": "Ru to 1 Al; C to 1 Al (×2); H to 1 Al; O to 1 Al (×2)"}, "after": {"eV_against_the_top_on_the_structures_mesh": -0.94, "parting_C6–H9_Å": 2.66, "bonded": "Ru to 1 Al; C to 1 Al (×2); H to 1 Ru; O to 1 Al (×2)"}}, "at_the_top": {"bonds_to_the_slab_Å": {"Ru1–Al(s)": [2.83], "C2–Al(s)": [2.06], "C6–Al(s)": [2.3], "H9–Al(s)": [1.81], "O19–Al(s)": [1.94], "O23–Al(s)": [1.92]}, "own_bonds_Å": {"C2–C5": 1.47, "C5–C6": 1.45, "Ru1–C10": 2.3, "C5–C10": 1.45, "Ru1–C11": 2.25, "C10–C11": 1.41, "C10–C14": 1.52, "Ru1–C18": 1.84, "C18–O19": 1.21, "Ru1–C20": 1.91, "C20–O21": 1.16, "Ru1–C22": 1.84, "C22–O23": 1.21}, "bader_charge_e": -2.17, "bader_charges_e": {"Ru1": 0.51, "C2": -0.56, "C5": -0.02, "C6": -0.33, "C10": -0.06, "C11": -0.11, "C14": 0.04, "C18": 0.57, "O19": -1.32, "C20": 0.92, "O21": -1.11, "C22": 0.6, "O23": -1.33}, "work_function_eV": {"the_layer_alone": 5.01, "with_it": 4.77}, "wavenumbers_cm-1": "1294i 49 61 70 87 95 108 149 163 178 200 206 218 244 244 289 292 346 357 388 398 412 439 446 458 468 489 518 531 569 581 589 600 610 633 757 778 899 917 940 983 986 1008 1022 1037 1064 1174 1249 1316 1356 1374 1375 1406 1429 1448 1455 1482 1652 1708 1988 2854 2902 2937 3010 3040 3060 3066 3105 3145", "to_the_nearest_spectators_Å": ["H8–H(l) 1.80", "H4–H(l) 1.90", "H4–H(l) 2.10"], "structure_Å": "Ru1 0.00 0.00 2.73; C2 -2.46 -2.22 1.92; H3 -3.44 -2.72 1.97; H4 -1.73 -2.85 2.44; C5 -2.61 -0.88 2.51; C6 -3.55 -0.04 1.81; H7 -3.80 0.93 2.23; H8 -4.47 -0.63 1.61; H9 -2.71 0.08 0.51; C10 -2.02 -0.42 3.75; C11 -0.99 -1.14 4.40; H12 -0.71 -0.84 5.41; H13 -0.80 -2.18 4.15; C14 -2.63 0.75 4.50; H15 -1.96 1.08 5.30; H16 -3.58 0.41 4.96; H17 -2.87 1.62 3.88; C18 -0.91 1.44 2.02; O19 -1.71 2.21 1.54; C20 1.24 0.88 3.88; O21 1.99 1.46 4.53; C22 1.08 -1.35 2.08; O23 1.87 -2.09 1.56; Al(s) 0.03 0.02 -0.11; Al(s) -2.14 -2.20 -0.11; Al(s) -4.30 0.03 -0.36; Al(s) -2.13 2.21 -0.35; Al(s) 2.13 -2.14 -0.34; H(l) -5.92 -1.29 2.45; H(l) -0.07 -3.78 2.52; H(l) -2.32 -4.83 2.07"}}, "notes": ["In RPBE the reactant lies above the free molecule at this structure, so barriers and rates from that state mean little there."], "run_times": ["a search for a fragment's layers with the learned potential PET-MAD (214 atoms): 13,337 s on 16 vCPUs (Intel Xeon).", "anneals by molecular dynamics, and relaxations with a learned potential, and not DFT (166 atoms): 128 s on one shared H100.", "relaxations with a learned potential, and not DFT (166 atoms): 1 s on one shared H100.", "rev-vdW-DF2 relaxation of a slab in our DFT code, 4 runs (166 atoms): 156 to 810 s each on 16 vCPUs (AMD EPYC, Intel Xeon).", "rev-vdW-DF2 single point on a slab in our DFT code, with a search for lower electronic states, 4 runs (166 to 189 atoms): 47 to 705 s each on 16 vCPUs (AMD EPYC, Intel Xeon).", "a search for a fragment's poses with the learned potential PET-MAD (149 atoms): 1,416 s on 16 vCPUs (AMD EPYC).", "a search for a step's saddles with the learned potential PET-MAD, 2 runs (149 to 189 atoms): 4,146 to 8,680 s each on 16 vCPUs (AMD EPYC).", "a search for a fragment's poses among spectators with the learned potential PET-MAD (189 atoms): 1,583 s on 16 vCPUs (AMD EPYC).", "rev-vdW-DF2 search for a saddle and its ends in our DFT code, with the learned potential PET-MAD choosing the steps (189 atoms): 3,717 s on 16 vCPUs (Intel Xeon).", "r²SCAN+rVV10 single point on a slab in our DFT code, with a search for lower electronic states, 2 runs (166 to 189 atoms): 341 to 356 s each on 16 vCPUs (AMD EPYC, Intel Xeon).", "optB88-vdW single point on a slab in our DFT code, with a search for lower electronic states, 2 runs (166 to 189 atoms): 135 to 249 s each on 16 vCPUs (Intel Xeon).", "RPBE single point on a slab in our DFT code, with a search for lower electronic states, 2 runs (166 to 189 atoms): 125 to 164 s each on 16 vCPUs (Intel Xeon).", "rev-vdW-DF2 force constants of an adsorbate by finite differences in our DFT code, 4 runs (189 atoms): 1,410 to 2,176 s each on 16 vCPUs (AMD EPYC, Intel Xeon)."]}